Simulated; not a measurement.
{"formula": "MnAlPa2O8", "space_group": "C2/m", "property": "orbital make-up of the electronic states", "method": {"name": "r²SCAN, with Löwdin's projections of the states", "program": "our DFT code", "known_error": "In our tests on 61 crystals, our DFT code and VASP agreed within 0.05 eV on a centre and 1 point on a share nine times in ten, but another choice of orbitals often changes a share by 10 to 60% of itself, and typically moves a centre by 0.1 eV, or by 0.3 for an early metal's d and 0.7 for a metal's p."}, "notes": ["Our DFT code projects the states on free atoms' orbitals, made orthogonal by Löwdin's method, and our own script averages over energy, so counts and shares are approximate.", "A shell's centre is the mean energy of the middle 80% of its filled states, over all its element's atoms, and its marks are the means around their 10% and 90% points. Its count includes its share of the bonds, so a formally empty shell has one too.", "What a shell has below the lowest energy that is counted, as in the 2s bands of N, O and F, is left out, so its count can be short.", "Energies are from the valence-band top, and states are counted down to −12 eV. A shell may have gaps between its marks, so its centre is a mean and needn't be a level. Weight in a distant band can pull a mark far out, and the centre too.", "In reality the 5f states of Pa are much changed by spin–orbit coupling and by correlation, which are left out, so their figures are only a rough guide.", "The shares of the highest filled and the lowest empty state are means over any states that are degenerate with them. Those within 0.3 eV can differ, since a flatter band nearby can outweigh that state.", "The rest of the states lies in shells that aren't named, such as most elements' outer s, or in no orbital, as between the atoms. Most metals' empty p shells aren't projected on, so their neighbours' counts and shares take in part of that weight.", "The d shell of Pa is wide enough to take in part of the neighbours' states, so its weight in the filled states can be too high.", "The remaining notes are on the crystal's structure and ground state.", "Few compounds of Pa have been made, so a missing competing phase is likelier than usual.", "r²SCAN can choose the wrong magnetic order, or give one to a crystal that really has none."], "caution": "The crystal's structure or ground state is in some doubt; see the notes after the results.", "structure": {"cell": {"a": 6.732, "b": 6.37, "c": 7.112, "beta": 95.51}, "sites": [["Mn", "2a", 0, 0, 0], ["Al", "2c", 0, 0, 0.5], ["Pa", "4i", 0.4935, 0, 0.2538], ["O", "4g", 0, 0.2937, 0], ["O", "4h", 0, 0.2897, 0.5], ["O", "4i", 0.1726, 0, 0.2371], ["O", "4i", 0.2003, 0, 0.7014]], "relaxed_in": "r²SCAN", "starting_structure": "a calculated one from the Alexandria database"}, "values": {"filled_shells": {"Mn 3d": {"electrons_per_atom": 4.9, "centre_eV": -2.5, "lower_mark_eV": -4.7, "upper_mark_eV": -0.5}, "Al 3p": {"electrons_per_atom": 0.6, "centre_eV": -3.81, "lower_mark_eV": -4.9, "upper_mark_eV": -2.0}, "Pa 6d": {"electrons_per_atom": 1.5, "centre_eV": -3.57, "lower_mark_eV": -5.2, "upper_mark_eV": -1.6}, "Pa 5f": {"electrons_per_atom": 1.5, "centre_eV": -2.04, "lower_mark_eV": -4.0, "upper_mark_eV": -0.6}, "O 2p": {"electrons_per_atom": 4.7, "centre_eV": -2.56, "lower_mark_eV": -4.7, "upper_mark_eV": -0.7}}, "shares_within_0.3_eV_of_the_valence_band_top_percent": {"O 2p": 66, "Mn 3d": 16, "Pa 5f": 10, "Pa 6d": 1, "the rest": 6}, "shares_within_0.3_eV_of_the_conduction_band_bottom_percent": {"Mn 3d": 45, "O 2p": 22, "Pa 5f": 20, "Pa 6d": 6, "the rest": 7}, "shares_of_the_highest_filled_state_percent": {"O 2p": 75, "Pa 5f": 10, "Mn 3d": 7, "the rest": 7}, "shares_of_the_lowest_empty_state_percent": {"Mn 3d": 47, "O 2p": 20, "Pa 5f": 18, "Pa 6d": 8, "the rest": 7}}, "ground_state": {"method": "r²SCAN", "program": "our DFT code", "energy_above_hull_meV_per_atom": 134, "magnetic_order": "antiferromagnetic"}, "notes_on_the_results": {"notes": ["The remaining notes are on the crystal's structure and ground state.", "Without a U, the gap in r²SCAN of a compound with moments on an open d shell can be several times too narrow."]}, "run_times": {"this_property": ["Our DFT code, r²SCAN single point with density of states (24 atoms, 4×4×4 k-mesh, 648-point k-mesh for the density of states, spin-polarised): 2.0 min on 16 vCPUs (Intel Xeon)."]}}